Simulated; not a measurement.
{"formula": "Nb2VSe6", "space_group": "P-1", "property": "magnetic ground state among collinear orders", "method": {"name": "r²SCAN+rVV10", "program": "dft", "known_error": "On metals of V to Ni other than oxides and halides in our tests, it told rightly whether a magnet has a net moment or is an antiferromagnet in 82 of 96, made strong magnets' net moments 14% too large on average, and gave moments to 13 of 22 that have no magnetic order. Its competing phases and elements may have used any of our builds. Put on one zero, their energies agreed within 0.13 meV per atom in nine of ten, but about one magnetic run in fifty ended in another state."}, "notes": ["The moments are spins alone, and a site's is that within a sphere whose radius is about 0.4 of its atom's shortest bond.", "Plain r²SCAN's moments in the antiferromagnetic metals that we tested were about right where the measured ones are large, but 1 to 2 μB too high where those are about 2 μB or less. Plain r²SCAN also gives moments, small or large, to many metals that have no magnetic order.", "Without a U, r²SCAN+rVV10 can turn an insulating sulfide or selenide with moments into a metal, as r²SCAN did GaV₄S₈ in our tests, though most such metals had no gap in HSE06 either."], "caution": "Some of these results are doubtful; see the notes after them.", "structure": {"cell": {"a": 3.514, "b": 7.555, "c": 8.337, "alpha": 71.64, "beta": 78.08, "gamma": 89.8}, "sites": [["Nb", "2i", 0.3848, 0.685, 0.3005], ["V", "1a", 0, 0, 0], ["Se", "2i", 0.1598, 0.0766, 0.6713], ["Se", "2i", 0.1678, 0.5801, 0.6579], ["Se", "2i", 0.4892, 0.2459, 0.014]], "relaxed_in": "r²SCAN+rVV10", "starting_structure": "a calculated one from the Alexandria database"}, "values": {"magnetic_order": "antiferromagnetic", "kind_of_order_is_decided_in_this_method": true, "net_moment_μB_per_formula_unit": 0.0, "site_moments_μB": {"Nb": [0.05, -0.05], "V": [1.85, -1.85]}, "list_of_orders": [{"order": "parallel spins", "energy_meV_per_magnetic_atom": 0}, {"order": "spins opposed in none of the V–V pairs at 3.46 Å, all at 7.60 Å and all at 8.29 Å", "energy_meV_per_magnetic_atom": 2.3}, {"order": "the ground state's order (spins opposed in all of the V–V pairs at 3.46 Å, all at 7.60 Å and half at 8.29 Å)", "energy_meV_per_magnetic_atom": 5.5}, {"order": "spins opposed in half of the V–V pairs at 3.46 Å, all at 7.60 Å and 3/4 at 8.29 Å", "energy_meV_per_magnetic_atom": 5.9}]}, "ground_state": {"method": "r²SCAN+rVV10", "program": "dft", "energy_above_hull_meV_per_atom": 32}, "notes_on_the_results": {"notes": ["By their coarse meshes of k-points, the list's energies can be several meV off.", "The crystal's relaxation began in space group C2/m with 9 atoms in the primitive cell, and didn't keep that symmetry.", "Spins are opposed in all of the V–V pairs at 3.51 Å. The spins form alternating (111) layers, 3.2 Å apart.", "This is the lowest state found from 13 collinear starts. The list's distances and energies, per V, are from rougher runs with fewer k-points, on the structure relaxed from parallel spins. With the two compared states relaxed and with the full k-points, this state lies 40 meV per V below parallel spins. The list leaves out further states, from +6.4 up.", "This order ends lower than in the list, after a relaxation that strains the crystal by up to 1.8% and shifts atoms by up to 0.18 Å."]}}